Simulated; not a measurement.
{"formula": "Ga2S3", "space_group": "P6_1", "property": "point defect", "of": {"defect": "interstitial Ga"}, "method": {"name": "DD-RSH-CAM supercell at one k-point, with the atoms held where r²SCAN left them after a search in PBEsol, and corrected for its size", "program": "VASP 6.6.1, with our DFT code for the band gap and the permittivities, and pydefect 0.10.1 for the correction", "known_error": "This sort of defect wasn't checked systematically, but donors' levels deeper than 0.1 eV were 0.4 eV from measured ones on average, and anion vacancies' 0.2 eV."}, "notes": ["Charges from +3 to −3 were calculated, in a supercell of 90 atoms whose images lie 11.2 Å apart. There, at one mean-value k-point, away from Γ, VASP relaxed 20 defect structures with PBEsol, and then, with r²SCAN, the best at each charge that the defect held. A relaxation stops, often at its first step in the second functional, once it is predicted to gain under 4 meV more in the first or 8 meV in the second, and that gain is counted. One that runs out of steps may have up to 50 meV left. The size correction (after Kumagai and Oba) uses a static permittivity of 8.5 to 10.9 by axis.", "Each charge's spin was chosen at a k-point that splits degenerate levels, and in PBEsol unless another came close there, so a higher one may be the true one. Only its likeliest places were calculated, so a lower one may have been missed. Only the nearest neighbours are listed, so longer bonds may be left out.", "The remaining notes are on the crystal's structure and ground state.", "The gap in r²SCAN is typically 20 to 30% too narrow, by our tests."], "structure": {"cell": {"a": 6.477, "c": 18.14}, "sites": [["Ga", "6a", 0.0055, 0.3316, 0], ["Ga", "6a", 0.0183, 0.364, 0.6636], ["S", "6a", 0.0014, 0.3457, 0.872], ["S", "6a", 0.0149, 0.3337, 0.5363], ["S", "6a", 0.0138, 0.6744, 0.7113]], "relaxed_in": "r²SCAN", "starting_structure": "a calculated one from the Materials Cloud three-dimensional crystals database, as copied in the data set Massive Atomic Diversity"}, "values": {"host_band_gap_eV": 3.51, "stable_charges": [3, 1, 0, -1], "transition_levels": [{"charges": "+3/+1", "above_valence_band_eV": 2.08, "below_conduction_band_eV": 1.43}, {"charges": "+1/0", "above_valence_band_eV": 2.36, "below_conduction_band_eV": 1.15}, {"charges": "0/-1", "above_valence_band_eV": 3.14, "below_conduction_band_eV": 0.37}]}, "ground_state": {"method": "r²SCAN", "program": "our DFT code", "energy_above_hull_meV_per_atom": 0, "magnetic_order": "none"}, "notes_on_the_results": {"notes": ["VASP then ran DD-RSH-CAM on seven of the defect's structures and on the perfect cell, with the atoms held. Those are the states that were stable in r²SCAN or might become so, and the hybrid hasn't tested any other charge. The valence-band top is the perfect cell's highest level, moved by r²SCAN's step from its k-point to the true top, and the gap of 3.5 eV is DD-RSH-CAM's by our DFT code. DD-RSH-CAM's share of exact exchange falls from 100% at short range to 18% at long range, which is the inverse of the crystal's electronic permittivity, and is half way between at 0.4 Å.", "As the Fermi level rises through the gap, the defect's charge goes from +3 to +1, then 0, then −1. (+3/+1) lies 2.08 eV above the valence-band top and 1.43 eV below the conduction-band bottom. It takes more than one electron at once (negative U), and there the charge +2 lies 0.16 eV higher. (+1/0) lies 2.36 eV above the valence-band top and 1.15 eV below the conduction-band bottom. (0/−1) lies 3.14 eV above the valence-band top and 0.37 eV below the conduction-band bottom.", "Counting from the valence-band top, the study from r²SCAN's energies, in HSE06's gap of 2.9 eV, has (+3/+1) at 1.59 eV; (+1/0) at 1.95 eV; (0/−1) at 2.61 eV. That puts (+3/+1) 1.34 eV, (+1/0) 0.97 eV and (0/−1) 0.31 eV below HSE06's conduction-band bottom.", "At a charge of +3, it has 4 S at 2.27 to 2.38 Å, and one Ga atom has moved 1.1 Å away from it. At a charge of +1, it has 3 S at 2.39 to 2.57 Å and 2 Ga at 2.71 to 2.80 Å. At a charge of 0, with one unpaired electron and 47% of the atoms' spin on one Ga, it has 3 S at 2.26 to 2.36 Å and 1 Ga at 2.38 Å, and one S atom has moved 1.2 Å off its site. At a charge of −1, it has 2 S at 2.22 to 2.45 Å and 2 Ga at 2.37 to 2.49 Å, and one Ga atom has moved 1.4 Å towards it."]}, "run_times": {"this_property": ["Our DFT code, r²SCAN DFPT permittivity and Born charges with their ground state (30 atoms, 50 k-points, further k-points of its own for the field's response): 99 s on 16 vCPUs (AMD EPYC).", "Our DFT code, RPA@r²SCAN dielectric matrix at one q-point with its ground state (30 atoms, 4 k-points, 2,750 empty bands, 100 eV screening cutoff): 4.2 min on 16 vCPUs (AMD EPYC).", "Our DFT code, DD-RSH-CAM single point (30 atoms, 32 k-points): 2.5 min on 32 vCPUs (AMD EPYC).", "Our DFT code, DD-RSH-CAM's screened stand-in single point with band energies (30 atoms, 32 k-points, bands at 2 k-points): 3.8 min on 32 vCPUs (AMD EPYC).", "Our DFT code, r²SCAN single point (30 atoms, 32 k-points): 25 s on 4 vCPUs (AMD EPYC).", "Our DFT code, HSE06 single point with band energies (30 atoms, 32 k-points, bands at 2 k-points): 3.2 min on 32 vCPUs (AMD EPYC).", "Our DFT code, r²SCAN single point with band energies (30 atoms, 50 k-points, bands at 4 k-points): 13 s on 16 vCPUs (AMD EPYC).", "Our DFT code, r²SCAN DFPT Γ-point phonons, permittivity and Born charges with their ground state (30 atoms, 50 k-points, further k-points of its own for the field's response): 4.8 min on 16 vCPUs (AMD EPYC).", "pydefect, finite-size charge corrections, 31 runs: 2 to 3 s each on 4 vCPUs, summing to 70 s.", "Its runs, timed or not, include those on the perfect crystal, and the semilocal search for the defect's structures."]}}